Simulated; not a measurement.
{"formula": "Cs2RbRuO4", "space_group": "C2", "property": "magnetic ordering temperature, exchange couplings and magnons", "method": {"name": "r²SCAN fit to collinear orders' energies, with a classical Monte Carlo", "program": "The DFT code and UppASD 6.0.2", "known_error": "On insulators in our tests, it came within a quarter of the measured ordering temperature for 8 of 17, and was mostly too high."}, "notes": ["These values belong to the calculated collinear order, which may well not be the real one, and another order would have others.", "The couplings are from the energies of collinear orders, with the relaxed crystal held. 15 runs were made, in cells of up to 32 atoms. The k-meshes have 30 to 60 points.", "The model leaves out anisotropy, which can hold a collinear order against a small gain.", "The Curie–Weiss temperature is much rougher than an ordering temperature, and can have the wrong sign where couplings compete.", "A coupling's neighbours are the number of such pairs that an atom of its first site has, on average.", "With the same couplings, quantum spins S would have mean-field and Curie–Weiss temperatures (S + 1)/S times as large as these classical ones.", "The remaining notes are on the crystal's structure and ground state.", "r²SCAN can choose the wrong magnetic order, or give one to a crystal that really has none."], "caution": "Some of these results are doubtful; see the notes after them.", "structure": {"cell": {"a": 9.046, "b": 7.644, "c": 6.973, "beta": 130.34}, "sites": [["Cs", "2a", 0, 0, 0], ["Cs", "2b", 0, 0.7244, 0.5], ["Rb", "2a", 0, 0.5018, 0], ["Ru", "2b", 0, 0.2119, 0.5], ["O", "4c", 0.1454, 0.3101, 0.8132], ["O", "4c", 0.185, 0.096, 0.5179]], "relaxed_in": "r²SCAN", "starting_structure": "a calculated one from the Alexandria database"}, "values": {"neel_temperature_K": null, "mean_field_temperature_K": null, "curie_weiss_temperature_K": -6.7, "model_keeps_the_order": false, "magnon_bandwidth_meV": null, "mean_spins_with_what_they_induce_μB": {"Ru": 1.0}, "chief_couplings": [{"pair": "Ru–Ru", "distance_Å": 5.92, "neighbours": 4, "spins": "opposed", "J_meV": -0.05}, {"pair": "Ru–Ru", "distance_Å": 6.55, "neighbours": 4, "spins": "parallel", "J_meV": -0.1}, {"pair": "Ru–Ru", "distance_Å": 6.98, "neighbours": 2, "spins": "opposed", "J_meV": -0.27}, {"pair": "Ru–Ru", "distance_Å": 6.98, "neighbours": 2, "spins": "opposed", "J_meV": -0.24}, {"pair": "Ru–Ru", "distance_Å": 7.64, "neighbours": 2, "spins": "parallel", "J_meV": -0.03}, {"pair": "Ru–Ru", "distance_Å": 9.05, "neighbours": 2, "spins": "parallel", "J_meV": -0.02}]}, "ground_state": {"method": "r²SCAN", "program": "dft", "energy_above_hull_meV_per_atom": 39, "magnetic_order": "antiferromagnetic"}, "notes_on_the_results": {"notes": ["They are fitted to E = −Σ J e·e over pairs of unit vectors, so a positive J favours parallel spins. There are 6 couplings, out to 9.0 Å, which take in those of longer bonds. The fit misses the energies by 0.00 meV per spin, where those energies span 1.4 meV per spin. One of the orders lies 0.18 meV per spin below the calculated order.", "All of one atom's couplings add up to: Ru +0.74 meV. In such a sum each counts as positive where it favours this order. In the model, parallel spins lie 1.2 meV per spin above this order, with the structure held.", "Cooled in UppASD, the model ends in a spiral or canted state, 0.18 meV per spin below this order. That gain is 33.2% of the cooled state's energy. In that state the Ru–Ru pairs at 5.92 Å that are opposed in this order have a mean cosine of +0.71, and the Ru–Ru pairs at 6.55 Å that are parallel in this order have a mean cosine of −0.71.", "In a classical Monte Carlo (UppASD) the cooled state orders at 2.6 K, against 4.2 K in mean field. Since that state isn't the collinear order that was calculated, neither of its temperatures is given as a value.", "The remaining notes are on the crystal's structure and ground state.", "The crystal's relaxation began in space group I-4 with 8 atoms in the primitive cell, and didn't keep that symmetry.", "Without a U, the gap in r²SCAN of a compound with moments on an open d shell can be several times too narrow.", "The ground state leaves out spin–orbit coupling, which is strong on Ru, and can change or remove the moments, and with them the order and any gap."]}, "run_times": {"this_property": ["r²SCAN single point, 15 runs (spin-polarised): from 13 s (16 atoms, 60 k-points) to 93 s (32 atoms, 36 k-points) on 16 vCPUs, summing to 9.6 min.", "UppASD, classical Heisenberg Monte Carlo temperature scan with the model's ground state (2 spins and 16 couplings per cell, supercells of some thousands of spins): 29 s on 16 vCPUs (AMD EPYC).", "Together these used 2.7 vCPU-hours."]}}